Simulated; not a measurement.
{"formula": "La2Mo2O9", "space_group": "P1", "property": "surface energy and band edges", "of": {"face": "(0 1 0)", "terminations": ["O, with La at 0.83 Å beneath it as cut", "O, with LaO at 0.49 Å beneath it as cut"]}, "method": {"name": "r²SCAN on a slab", "program": "dft"}, "notes": ["The cut breaks 13.6 La–O (2.47 to 2.80 Å) bonds per nm², for the two new faces together.", "The slab's two sides differ, so its energy and stress are their means, and any pair of numbers is in the order of the terminations.", "The slab is bare and stoichiometric. A learned potential (PET-OMat) chose its cut.", "The remaining notes are on the crystal's structure and ground state.", "In a wide-gap oxide of Ti, V, Nb, Ta, Mo or W, the gap in r²SCAN is typically 0 to 15% below the measured edge of absorption, by our tests."], "caution": "Some of these results are doubtful; see the notes after them.", "values": {"mean_surface_energy_J_per_m2": null, "ionisation_energy_eV": null, "electron_affinity_eV": null}, "structure": {"cell": {"a": 7.049, "b": 7.21, "c": 7.323, "alpha": 93.56, "beta": 90.48, "gamma": 88.6}, "sites": [["La", "1a", 0, 0, 0], ["La", "1a", 0.2243, 0.4189, 0.3032], ["La", "1a", 0.5139, 0.2349, 0.8321], ["La", "1a", 0.744, 0.7601, 0.5812], ["Mo", "1a", 0.0463, 0.4173, 0.7728], ["Mo", "1a", 0.1914, 0.9126, 0.4744], ["Mo", "1a", 0.5294, 0.7876, 0.0215], ["Mo", "1a", 0.7017, 0.2966, 0.3609], ["O", "1a", 0.0478, 0.0057, 0.6553], ["O", "1a", 0.1965, 0.3296, 0.9676], ["O", "1a", 0.212, 0.0704, 0.3015], ["O", "1a", 0.2578, 0.3506, 0.6272], ["O", "1a", 0.3657, 0.681, 0.1657], ["O", "1a", 0.3533, 0.9614, 0.9479], ["O", "1a", 0.4094, 0.8444, 0.5642], ["O", "1a", 0.5364, 0.256, 0.1753], ["O", "1a", 0.5798, 0.5974, 0.8576], ["O", "1a", 0.5673, 0.4993, 0.4459], ["O", "1a", 0.6667, 0.1195, 0.5116], ["O", "1a", 0.7178, 0.8383, 0.1839], ["O", "1a", 0.7033, 0.9432, 0.8522], ["O", "1a", 0.8563, 0.2843, 0.8597], ["O", "1a", 0.9132, 0.2711, 0.2247], ["O", "1a", 0.9069, 0.4335, 0.5476], ["O", "1a", 1.02, 0.6583, 0.8346], ["O", "1a", 1.0519, 0.7246, 0.3853]], "relaxed_in": "r²SCAN", "starting_structure": "a calculated one from the Materials Project", "slab": {"atoms": 78, "thickness_A": 21.6, "surface_cell": {"a": 7.05, "b": 7.32, "gamma": 89.5}}}, "ground_state": {"method": "r²SCAN", "program": "dft", "energy_above_hull_meV_per_atom": 18, "magnetic_order": "none"}, "notes_on_the_results": {"notes": ["As cut, the slab has an electric field inside, from a polar cut or from charge that passes between its sides, and it wasn't relaxed. Another termination of this face needn't have one. Such a field tilts a slab's levels, and makes its energy depend on its thickness. So its figures are unreliable, and none is given as a value.", "The remaining notes are on the crystal's structure and ground state.", "The crystal's relaxation moved far from the starting structure.", "Another structure of this formula, one built by analogy in space group P-1, lies 18 meV per atom below the crystal."], "on_the_method": {"known_error": "None applies, since it gives no value."}}, "run_times": {"this_property": ["The learned potential PET-OMat, first guess at the structure, which DFT may not use (26 atoms): 12 s on 4 vCPUs (AMD EPYC).", "The learned potential PET-OMat, screening and relaxations of candidate slabs, 6 runs (at most 128 atoms): from 3.0 min (1 face) to 12 min (14 faces) on 16 vCPUs, summing to 36 min.", "r²SCAN single point, 19 runs: from 8 s (26 atoms, 45 k-points) to 15 min (156 atoms, 32 k-points, cell with vacuum) on 16 vCPUs, summing to 56 min.", "r²SCAN single point (26 atoms, 30 k-points): 29 s on 4 vCPUs (AMD EPYC).", "r²SCAN single point with band energies, 2 runs (26 atoms, bands at 1 k-point): 18 s (16 k-points) and 29 s (3×3×3 k-mesh) on 4 vCPUs (AMD EPYC).", "HSE06 single point with band energies (26 atoms, 16 k-points, bands at 1 k-point): 63 s on 16 vCPUs (AMD EPYC).", "Together these used 25 vCPU-hours.", "These runs were for 8 cuts of its faces together."]}}